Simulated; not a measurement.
{"formula": "C4H8CrO5", "space_group": "C2/c", "property": "effective masses", "method": {"name": "r²SCAN+U+rVV10 without spin–orbit coupling or phonons, as the bare bands' conductivity masses, averaged over each edge's carriers at 300 K", "program": "The DFT code and BoltzTraP2 26.3.1"}, "notes": ["A carrier's mass is the harmonic mean over directions.", "The distance to the next band is the least at one k-point, among the states within 0.1 eV of the edge.", "The moments are held in their order, which a real crystal may have lost at 300 K. Another order, even of nearly the same energy, can halve or double a heavy mass.", "Values are capped at 50 mₑ. A heavier mass is only rough, and the interpolation's noise can make it far too light.", "These masses can depend strongly on the U, and with the same U two codes differed by a quarter in one of our tests. Real carriers in such a crystal may hop as small polarons, which are left out.", "Coordinates of k are in the reciprocal axes of the conventional cell.", "The remaining notes are on the crystal's structure and ground state.", "In our tests on oxides, the gap in r²SCAN with a U missed measured ones by 0.5 eV on average, and was about as often too wide as too narrow.", "r²SCAN+U+rVV10 can choose the wrong magnetic order, or give one to a crystal that really has none."], "caution": "Some of these results are doubtful; see the notes after them.", "structure": {"cell": {"a": 12.997, "b": 8.464, "c": 13.682, "beta": 116.8}, "sites": [["Cr", "8f", 0.0477, 0.0814, 0.4564], ["H", "8f", 0.061, 0.4916, 0.4177], ["H", "8f", 0.0953, 0.3936, 0.8259], ["H", "8f", 0.1195, 0.157, 0.3005], ["H", "8f", 0.1416, 0.3926, 0.2068], ["H", "8f", 0.1799, 0.4281, 0.6625], ["H", "8f", 0.1914, 0.2856, 0.3854], ["H", "8f", 0.1988, 0.4203, 0.9622], ["H", "8f", 0.2413, 0.3935, 0.1504], ["C", "8f", 0.0681, 0.2579, 0.9435], ["C", "8f", 0.1065, 0.4054, 0.9095], ["C", "8f", 0.1878, 0.0214, 0.688], ["C", "8f", 0.2113, 0.4577, 0.2021], ["O", "8f", 0.0096, 0.2717, 0.9962], ["O", "8f", 0.098, 0.1263, 0.9195], ["O", "8f", 0.1042, 0.0627, 0.1819], ["O", "8f", 0.1276, 0.212, 0.3667], ["O", "8f", 0.1876, 0.0899, 0.6054]], "relaxed_in": "r²SCAN+U+rVV10 (U = 1 eV on Cr)", "starting_structure": "a measured one from the Crystallography Open Database"}, "values": {"electron_mass_mₑ": 6.0, "electron_masses_by_direction_mₑ": {"along a": 3.4, "along b": 5.1, "normal to the ab plane": "over 50"}, "electron_density_of_states_mass_mₑ": 8.9, "effective_density_of_conduction_states_at_300_K_per_cm3": 6.6e+20, "conduction_bottom_at": "zone-boundary point k = (0.5, 0.5, 0)", "distance_to_the_next_conduction_band_of_its_spin_eV": 0.0, "hole_mass_mₑ": 34, "hole_masses_by_direction_mₑ": {"at 7° from [10−1]": 19, "at 4° from [101]": 48, "along b": "over 50"}, "hole_density_of_states_mass_mₑ": 15, "effective_density_of_valence_states_at_300_K_per_cm3": 1.5e+21, "valence_top_at": "zone-boundary point k = (1, 0, 0)", "distance_to_the_next_valence_band_of_its_spin_eV": 0.0}, "ground_state": {"method": "r²SCAN+U+rVV10", "program": "dft", "energy_above_hull_meV_per_atom": 135, "magnetic_order": "antiferromagnetic"}, "notes_on_the_results": {"notes": ["Electrons, whose edge lies at the zone-boundary point k = (0.5, 0.5, 0): 3.38 mₑ along a, 5.10 along b and 88 normal to the ab plane, with a harmonic mean of 5.97. Their density-of-states mass, with all bands and valleys, is 8.87 mₑ. At the edge's own wavevector, the next band of its spin lies 0.20 eV higher. Among the states within 0.1 eV of the edge, that vertical distance falls to zero.", "Holes, whose edge lies at the zone-boundary point k = (1, 0, 0): 19.3 mₑ at 7° from [10−1], 48.5 at 4° from [101] and 59 along b, with a harmonic mean of 33.5. Their density-of-states mass, with all bands and valleys, is 15.0 mₑ. At the edge's own wavevector, the next band of its spin lies 0.04 eV lower. Among the states within 0.1 eV of the edge, that vertical distance falls to zero."], "on_the_method": {"known_error": "We have no test on magnets or on crystals of molecules or on bands as narrow as its electrons' and holes', whose masses depend strongly on the functional and the U, and whose real carriers often hop as small polarons."}}, "run_times": {"this_property": ["r²SCAN+U+rVV10 single point with band energies, 5 runs (72 atoms, 60 k-points, spin-polarised): from 72 s (bands at 30 k-points) to 15 min (bands at 320 k-points) on 16 vCPUs, summing to 48 min.", "BoltzTraP2, band interpolation and Boltzmann transport (72 atoms, 16 bands, 348 irreducible k-points): 4 s on 4 vCPUs (Intel Xeon).", "Together these used 13 vCPU-hours."]}}